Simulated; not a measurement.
{"formula": "TiSi2O6", "space_group": "C2/c", "property": "point defect", "of": {"defect": "interstitial O"}, "method": {"name": "HSE06 supercell at one k-point, with the atoms held where r²SCAN left them after a search in PBEsol, and corrected for its size", "program": "VASP 6.6.1, with our DFT code for the band gap and the permittivities, and pydefect 0.10.1 for the correction"}, "notes": ["Charges from +2 to −2 were calculated, in a supercell of 72 atoms whose images lie 9.6 Å apart. There, at one mean-value k-point, away from Γ, VASP relaxed 20 defect structures with PBEsol, and then, with r²SCAN, the best at each charge that the defect held. A relaxation stops, often at its first step in the second functional, once it is predicted to gain under 4 meV more in the first or 8 meV in the second, and that gain is counted. One that runs out of steps may have up to 50 meV left. The size correction (after Kumagai and Oba) uses a static permittivity of 7.9 to 10.0 by axis.", "Each charge's spin was chosen at a k-point that splits degenerate levels, and in PBEsol unless another came close there, so a higher one may be the true one. Only its likeliest places were calculated, so a lower one may have been missed. Only the nearest neighbours are listed, so longer bonds may be left out.", "In such a compound of Ti, HSE06's gap may be too wide as well as too narrow, and the levels' depths err with it.", "The remaining notes are on the crystal's structure and ground state.", "In a wide-gap oxide of Ti, V, Nb, Ta, Mo or W, the gap in r²SCAN is typically 0 to 15% below the measured edge of absorption, by our tests."], "caution": "Some of these results are doubtful; see the notes after them.", "structure": {"cell": {"a": 9.615, "b": 8.729, "c": 5.312, "beta": 109.93}, "sites": [["Ti", "4e", 0, 0.1083, 0.25], ["Si", "8f", 0.2017, 0.4164, 0.2499], ["O", "8f", 0.1166, 0.0697, 0.6332], ["O", "8f", 0.1397, 0.2422, 0.2226], ["O", "8f", 0.1419, 0.4931, 0.9574]], "relaxed_in": "r²SCAN", "starting_structure": "a calculated one from the Materials Project"}, "values": {"host_band_gap_eV": 5.21, "stable_charges": [2, 0, -2], "further_charges_may_be_stable": true, "transition_levels": [{"charges": "+2/0", "above_valence_band_eV": 1.65, "below_conduction_band_eV": 3.56}, {"charges": "0/-2", "above_valence_band_eV": 3.33, "below_conduction_band_eV": 1.89}]}, "ground_state": {"method": "r²SCAN", "program": "our DFT code", "energy_above_hull_meV_per_atom": 24, "magnetic_order": "none"}, "notes_on_the_results": {"notes": ["VASP then ran HSE06 on five of the defect's structures and on the perfect cell, with the atoms held. Those are the states that were stable in r²SCAN or might become so, and the hybrid hasn't tested any other charge. The valence-band top is the perfect cell's highest level, moved by r²SCAN's step from its k-point to the true top, and the gap of 5.2 eV is HSE06's by our DFT code.", "As the Fermi level rises through the gap, the defect's charge goes from +2 to 0, then −2. (+2/0) lies 1.65 eV above the valence-band top and 3.56 eV below the conduction-band bottom. It takes more than one electron at once, but there the charge +1 lies 0.06 eV higher, so near that a negative U isn't shown. (0/−2) lies 3.33 eV above the valence-band top and 1.89 eV below the conduction-band bottom. It takes more than one electron at once (negative U), and there the charge −1 lies 0.35 eV higher.", "Counting from the valence-band top, the study from r²SCAN's energies, in the same gap, has (+2/0) at 1.61 eV; (0/−2) at 3.22 eV.", "At a charge of −2, it has 2 Si at 1.76 to 1.81 Å and 1 Ti at 2.00 Å, and one O atom has moved 1.2 Å away from it. At a charge of 0, it has 1 O at 1.48 Å. At a charge of +2, with two unpaired electrons and 94% of the atoms' spin on two O, it has 1 O at 1.23 Å, and one Si atom has moved 1.2 Å away from it.", "At a charge of +1, HSE06 leaves a force of 1.9 eV/Å, net of any in the perfect cell, on an atom of a localised state that misses being stable by 0.06 eV, so that state might gain up to some tenths of an eV by relaxing."], "on_the_method": {"known_error": "This sort of defect wasn't checked systematically, but donors' levels deeper than 0.1 eV were 0.3 eV from measured ones on average, and anion vacancies' 0.5 eV."}}, "run_times": {"this_property": ["Our DFT code, r²SCAN single point (18 atoms, 48 k-points): 3 s on 16 vCPUs (AMD EPYC).", "Our DFT code, HSE06 single point with band energies (18 atoms, 30 k-points, bands at 3 k-points): 72 s on 16 vCPUs (Intel Xeon).", "Our DFT code, r²SCAN single point with band energies (18 atoms, 96 k-points, bands at 4 k-points): 2 s on one H100 GPU.", "Our DFT code, r²SCAN DFPT Γ-point phonons, permittivity and Born charges with their ground state (18 atoms, 48 k-points, further k-points of its own for the field's response): 4 s on one H100 GPU.", "pydefect, finite-size charge corrections, 21 runs: 2 to 3 s each on 4 vCPUs, summing to 55 s.", "Its runs, timed or not, include those on the perfect crystal, and the semilocal search for the defect's structures."]}}